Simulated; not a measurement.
{"formula": "BN", "space_group": "P6_3/mmc", "property": "pair of antisites", "of": {"defect": "B and N on each other's sites", "charge": 0}, "method": {"name": "r²SCAN+rVV10 supercell, relaxed in a fixed cell", "program": "dft", "known_error": "It wasn't checked against measurement; in seven tests a larger cell changed it by up to 0.34 eV, and may change it by more where the two atoms aren't neighbours or leave their sites."}, "notes": ["Only the neutral defect was calculated, though in a crystal with a gap a charged one may cost less.", "The remaining notes are on the crystal's structure and ground state.", "The gap in r²SCAN+rVV10 is typically 20 to 30% too narrow, by our tests."], "structure": {"cell": {"a": 2.499, "c": 7.006}, "sites": [["B", "2c", "1/3", "2/3", 0.25], ["N", "2b", 0, 0, 0.25]], "relaxed_in": "r²SCAN+rVV10", "starting_structure": "a calculated one from the Materials Project"}, "values": {"energy_to_exchange_two_nearby_atoms_eV": null}, "ground_state": {"method": "r²SCAN+rVV10", "program": "dft", "energy_above_hull_meV_per_atom": 14, "magnetic_order": "none"}, "notes_on_the_results": {"notes": ["Its energy isn't settled. The crystal itself has a lower form, into which the defect lets it relax. With both atoms back on their own sites, the supercell of 96 atoms relaxes to 10 meV per atom under the crystal, or 0.93 eV in all. There B has moved furthest, by 0.72 Å, and to within 0.1 Å the space group is P6_3/mmc. In a supercell of 96 atoms that repeats every 10.3 Å, the calculation gave 13.67 eV for the exchange of B–N (2.89 Å). The swap is set against the supercell relaxed without it, which lies 0.93 eV under the undistorted crystal. A lone swap's energy in this crystal may be very different, so nothing here counts as a value. A learned potential (PET-OMat) gave DFT its first guess.", "The remaining notes are on the crystal's structure and ground state.", "The crystal lies 14 meV per atom above another structure of this formula, a measured one (COD 9008997) in space group P6_3/mmc too but with its atoms arranged differently."]}, "run_times": {"this_property": ["The learned potential PET-OMat, relaxations of a supercell with an antisite pair, 2 runs (96 atoms, 1 defect position): 3.1 to 3.5 min each on 16 vCPUs.", "r²SCAN+rVV10 relaxation in a fixed cell, 3 runs (96 atoms, 2×2×2 k-mesh): from 36 s (9 steps) to 62 s (12 steps) on 16 vCPUs (AMD EPYC), summing to 2.6 min.", "r²SCAN+rVV10 single point, 6 runs (96 atoms): from 23 s to 37 s (both of those: 16 k-points) on 16 vCPUs (AMD EPYC), summing to 2.9 min.", "r²SCAN+rVV10 single point, 2 runs (4 atoms): 2 s (384 k-points) and 2 s (192 k-points) on 4 vCPUs.", "Together these used 3.2 vCPU-hours.", "Its runs, timed or not, include those on the perfect crystal."]}}